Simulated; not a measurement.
{"formula": "Ga2AlVO6", "space_group": "C2/c", "property": "dielectric response", "method": {"name": "r²SCAN+U (U = 1 eV on V) finite displacements for the vibrations and the Born charges, by forces and Berry phases, and HSE06 perturbation theory for the electronic permittivity, at 0 K, in its magnetic order", "program": "dft", "known_error": "In our tests of this method on magnetic insulators in which HSE06 gave a value, most of them with a U, the electronic permittivity was typically 5% from the measured one (12 crystals, whose mean errors reached 10%), and the static one typically 7% (15, many measured at room temperature, whose mean errors reached 21%)."}, "notes": ["Perturbation theory here doesn't take r²SCAN with spin, so the electronic permittivity is HSE06's, on the same structure.", "The indices and the reflectance, at normal incidence, hold well below the gap and above the vibrations, and the polarisability is by Clausius and Mossotti's relation. A single permittivity is a mean over directions, and the single index and the reflectance follow from the mean electronic permittivity. The principal indices are listed lowest first, and the birefringence is their spread.", "Tensors have x along a and y in the plane of a and b, and a Born tensor is that of the atom at its site's listed position, with a row for each direction of the field. An element's sites are numbered in the structure's order.", "The listed frequencies are harmonic, at Γ and transverse, with each degenerate set given once. Stability away from Γ wasn't calculated.", "The remaining notes are on the crystal's structure and ground state.", "In our tests on oxides, the gap in r²SCAN with a U missed measured ones by 0.5 eV on average, and was about as often too wide as too narrow.", "r²SCAN+U can choose the wrong magnetic order, or give one to a crystal that really has none."], "structure": {"cell": {"a": 9.393, "b": 8.611, "c": 5.131, "beta": 97.61}, "sites": [["Ga", "8f", 0.1886, 0.0963, 0.2981], ["Al", "4e", 0, 0.7685, 0.25], ["V", "4e", 0, 0.4091, 0.25], ["O", "8f", 0.1057, 0.2517, 0.089], ["O", "8f", 0.1121, 0.4044, 0.6277], ["O", "8f", 0.129, 0.0879, 0.6292]], "relaxed_in": "r²SCAN+U (U = 1 eV on V)", "starting_structure": "a calculated one from the Alexandria database"}, "values": {"static_permittivity": 9.9, "electronic_permittivity": 3.68, "ionic_permittivity": 6.23, "refractive_index": 1.92, "principal_refractive_indices": [1.881, 1.923, 1.947], "birefringence": 0.066, "reflectance_below_the_gap": 0.099, "electronic_polarisability_Å3_per_formula_unit": 11.6, "static_permittivity_tensor": [[10.9, 0, -0.98], [0, 10.0, 0], [-0.98, 0, 8.73]], "electronic_permittivity_tensor": [[3.55, 0, -0.05], [0, 3.79, 0], [-0.05, 0, 3.68]], "born_charges_e": [{"site": "Ga", "mean": 2.96, "tensor": [[3.14, -0.23, 0.22], [-0.2, 2.93, -0.25], [0.09, 0.18, 2.8]]}, {"site": "Al", "mean": 3.14, "tensor": [[2.76, 0, -0.38], [0, 3.25, 0], [-0.02, 0, 3.41]]}, {"site": "V", "mean": 3.29, "tensor": [[2.86, 0, -0.63], [0, 3.87, 0], [-0.53, 0, 3.14]]}, {"site": "O1", "mean": -2.07, "tensor": [[-1.83, 0.67, 0.05], [0.69, -2.34, -0.08], [0.05, -0.21, -2.03]]}, {"site": "O2", "mean": -2.1, "tensor": [[-2.32, 0.24, -0.09], [0.22, -2.02, -0.13], [-0.1, -0.13, -1.95]]}, {"site": "O3", "mean": -2.01, "tensor": [[-1.79, 0.29, 0.33], [0.41, -2.14, 0.18], [0.24, 0.29, -2.09]]}], "infrared_active_frequencies_cm-1": [164, 184, 194, 233, 260, 265, 287, 297, 343, 356, 402, 427, 443, 449, 453, 464, 480, 518, 569, 578, 631, 650, 670, 693, 699, 736, 741], "permittivity_that_each_adds": [0.44, 0.07, 0.0, 0.97, 0.07, 0.25, 0.24, 0.01, 0.1, 0.1, 0.12, 0.15, 0.06, 0.5, 0.78, 0.13, 0.5, 0.6, 0.06, 0.42, 0.45, 0.06, 0.01, 0.0, 0.01, 0.1, 0.03], "other_optical_frequencies_cm-1": [122, 145, 161, 180, 196, 206, 233, 262, 293, 297, 328, 333, 359, 390, 428, 432, 450, 476, 480, 489, 525, 562, 610, 641, 645, 658, 663, 685, 736, 777], "highest_polar_longitudinal_frequency_cm-1": 827}, "ground_state": {"method": "r²SCAN+U", "program": "dft", "energy_above_hull_meV_per_atom": 0, "magnetic_order": "antiferromagnetic"}, "notes_on_the_results": {"notes": ["Of the 6.23 that the ions add to the mean permittivity, 0.97 comes from the vibration at 233 cm⁻¹ (kinetic energy 70% O and 27% Ga), 0.78 from that at 453 cm⁻¹ (81% O) and 0.60 from that at 518 cm⁻¹ (78% O and 11% Al). The lowest vibration that adds 0.1 or more is at 164 cm⁻¹ (58% Ga, 27% O and 11% V), and adds 0.44. The polar vibrations' mean frequency, weighted by what each adds and taken over inverse squares, is 318 cm⁻¹.", "The lowest optical vibration's kinetic energy is 72% Ga and 16% O, and the highest one's 94% O.", "The structure's symmetry forbids piezoelectricity.", "For comparison, the crystal was relaxed again and calculated wholly in PBEsol, with a U of 2.4 eV on V. Its volume there is 0.1% larger. Its gap on the k-mesh is then 1.82 eV. That gives a mean electronic permittivity of 4.25 and a static one of 10.8, with the lowest vibration at 116 cm⁻¹. That relaxation, and any run in PBEsol with phonons or Berry phases, count in this record's times, but not in its values."]}, "run_times": {"this_property": ["r²SCAN+U finite-difference Γ-point phonons with their ground state (20 atoms, 90 k-points, spin-polarised): 17 min on 16 vCPUs (Intel Xeon).", "r²SCAN+U single point with Berry-phase polarisation, 31 runs (20 atoms, 150 k-points, spin-polarised): 19 to 50 s each on 16 vCPUs, summing to 17 min.", "HSE06 single point (20 atoms, 24 k-points, spin-polarised): 5.7 min on 16 vCPUs (AMD EPYC).", "HSE06 DFPT permittivity and Born charges with their ground state (20 atoms, 24 k-points, spin-polarised): 23 min on 32 vCPUs (Intel Xeon).", "PBEsol+U single point, 4 runs (20 atoms, spin-polarised): from 13 s (30 k-points, light settings) to 33 s (48 k-points) on 4 vCPUs (AMD EPYC), summing to 77 s.", "PBEsol+U single point (20 atoms, 196 k-points, spin-polarised): 23 s on 16 vCPUs (AMD EPYC).", "PBEsol+U search for the lowest filling of the orbitals, 2 runs (20 atoms, 12 k-points, spin-polarised, light settings): 11 to 42 s each on 4 vCPUs (AMD EPYC).", "PBEsol+U relaxation (20 atoms, 48 k-points, spin-polarised, 5 steps): 16 s on 16 vCPUs (AMD EPYC).", "PBEsol+U single point with band energies, 2 runs (20 atoms, 196 k-points, spin-polarised): 20 s (bands at 10 k-points) and 32 s (bands at 80 k-points) on 16 vCPUs (AMD EPYC).", "PBEsol+U DFPT Γ-point phonons, permittivity and Born charges with their ground state (20 atoms, 90 k-points, further k-points of its own for the field's response, spin-polarised): 3.1 min on 16 vCPUs (AMD EPYC).", "Together these used 24 vCPU-hours."]}}